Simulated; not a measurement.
{"formula": "NdB6", "space_group": "Pm-3m", "property": "the f ion's valence, multiplet and levels, and the gap that they leave", "method": {"name": "the Hubbard-I limit, starting from the crystal as relaxed in r²SCAN", "program": "Elk 10.2.4; Quantum ESPRESSO 7.5 for the free ion's tabulated level and orbital", "run_in": "PBEsol", "as_run": ["Hubbard-I limit, from all-electron PBEsol without spin in Elk, with Nd's 4f electrons held in its core. The model omits their mixing with the bands, and their crystal field. The count is changed on every Nd at once, so a dilute one's levels may differ."], "by_quantity": ["band gap: PBEsol with Hubbard-I f levels", "effective moment of the f ion: the free ion's multiplets, at 300 K", "position of the lowest empty 4f level, valence of the f ion: Hubbard-I limit"], "in_general": "All-electron PBEsol holds the f electrons in the core. Half an electron more or fewer gives the energy to gain or lose one. The free ion's multiplets are added, scaled to the lanthanides' measured spectra and ionisation energies (NIST). Mixing, crystal field and relaxation are left out. The loss energy is within 0.4 eV of EuO's and Ce₂O₃'s measured gaps, the gain energy 1 eV under Eu₂O₃'s (arXiv:1203.6771, cond-mat/0503667). Elk gives the crystal's levels, Quantum ESPRESSO the free ion's level and orbital, and TRIQS its multiplets. Our own scripts integrate the orbital's repulsion, add these up and choose the valence.", "caveats": ["The f level, and any gap that it sets, moves by about 0.3 eV with the size of the sphere in which the f electrons are held.", "Our PAW files hold the 4f electrons of Nd in the core, as those of a trivalent ion, so its 4f moments and levels are left out unless a method treats that shell by name."]}, "notes": ["Hubbard-I limit, from all-electron PBEsol without spin in Elk, with Nd's 4f electrons held in its core. The model omits their mixing with the bands, and their crystal field. The count is changed on every Nd at once, so a dilute one's levels may differ."], "structure": {"cell": {"a": 4.129}, "sites": [["Nd", "1a", 0, 0, 0], ["B", "6f", 0.1998, 0.5, 0.5]], "relaxed_in": "r²SCAN", "starting_structure": "a measured one from the Crystallography Open Database"}, "values": {"f_ion's_valence_in_the_Hubbard-I_limit": 3, "energy_to_lift_an_f_electron_into_the_empty_bands_in_the_Hubbard-I_limit_in_eV": 6.4, "energy_to_bring_an_electron_from_the_filled_bands_into_the_f_shell_in_the_Hubbard-I_limit_in_eV": 1.5, "gap_in_the_Hubbard-I_limit_where_it_is_zero_or_a_4f_level_sets_it_in_eV": 0, "PBEsol_gap_of_the_bands_other_than_f_at_the_valence_in_the_Hubbard-I_limit_in_eV": 0, "free_f_ion's_effective_moment_at_300_K_in_μB": 3.7}, "notes_on_the_results": {"notes": ["Nd is trivalent here, with three 4f electrons. For each Nd, it would cost 6.4 eV to lift one into the empty bands and 1.5 eV to bring one in from the filled bands.", "With trivalent Nd, the other bands are metallic in PBEsol, and the 4f levels lie those distances below and above the Fermi level.", "Before rounding, the two costs add up to 7.9 eV. Of that, +0.8 eV comes from Hund's rules and spin–orbit coupling. The other 7.1 eV is mostly the screened repulsion U between evenly spread 4f electrons, and partly the Fermi level's shift as the other bands fill or empty.", "The free ion's ground multiplet is ⁴I9/2, with g = 0.73 and a saturated moment of 3.3 μB, and the next lies 236 meV higher. Its effective moment at 300 K is 3.7 μB.", "Leaving the ion in an excited multiplet gives further strong peaks, which cost up to 1.9 eV more in inverse photoemission (for the strongest peak)."]}, "run_times": {"this_calculation": ["Elk, PBEsol all-electron ground state with f electrons in the core, 3 runs (7 atoms): 16 to 17 s each on 16 vCPUs (AMD EPYC), summing to 50 s."]}}